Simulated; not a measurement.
{"formula": "Zr2Se2S", "space_group": "Immm", "property": "orbital make-up of the electronic states", "method": {"name": "r²SCAN, with Löwdin's projections of the states", "program": "our DFT code", "known_error": "In our tests on 61 crystals, our DFT code and VASP agreed within 0.05 eV on a centre and 1 point on a share nine times in ten, but another choice of orbitals often changes a share by 10 to 60% of itself, and typically moves a centre by 0.1 eV, or by 0.3 for an early metal's d and 0.7 for a metal's p."}, "notes": ["Our DFT code projects the states on free atoms' orbitals, made orthogonal by Löwdin's method, and our own script averages over energy, so counts and shares are approximate.", "A shell's centre is the mean energy of the middle 80% of its filled states, over all its element's atoms, and its marks are the means around their 10% and 90% points. Its count includes its share of the bonds, so a formally empty shell has one too.", "Energies are from the Fermi level, and states are counted down to −17 eV. A shell may have gaps between its marks, so its centre is a mean and needn't be a level. Weight in a distant band can pull a mark far out, and the centre too.", "Densities of states are of both spins, and are converged to about 5%, except beside narrow peaks and in dips. Those at the Fermi level are averaged over about 0.1 eV, so beside a steep edge they take in its tail.", "The rest of the states lies in shells that aren't named, such as most elements' outer s, or in no orbital, as between the atoms. Most metals' empty p shells aren't projected on, so their neighbours' counts and shares take in part of that weight.", "These states are calculated without spin–orbit coupling, which would split Se 4p."], "structure": {"cell": {"a": 3.695, "b": 5.389, "c": 11.14}, "sites": [["Zr", "4i", 0, 0, 0.1577], ["Se", "4j", 0.5, 0, 0.3418], ["S", "2b", 0, 0.5, 0.5]], "relaxed_in": "r²SCAN", "starting_structure": "a calculated one from the Alexandria database"}, "values": {"filled_shells": {"Zr 4d": {"electrons_per_atom": 2.9, "centre_eV": null, "lower_mark_eV": null, "upper_mark_eV": -0.4}, "Se 4p": {"electrons_per_atom": 4.5, "centre_eV": -4.17, "lower_mark_eV": -5.8, "upper_mark_eV": -2.7}, "S 3p": {"electrons_per_atom": 4.6, "centre_eV": -4.88, "lower_mark_eV": -6.3, "upper_mark_eV": -2.9}}, "states_at_the_fermi_level_per_eV_per_atom": 0.43, "mean_states_per_eV_per_atom_in_ranges_from_the_fermi_level": {"−1.5 to 0 eV": 0.26, "−0.3 to 0 eV": 0.37, "0 to 0.3 eV": 0.47, "0 to 1.5 eV": 0.71}, "shares_at_the_fermi_level_percent": {"Zr 4d": 81, "Se 4p": 10, "S 3p": 5, "the rest": 5}, "states_at_the_fermi_level_per_eV_per_atom_of_its_element": {"Zr 4d": 0.86, "Se 4p": 0.1, "S 3p": 0.096}}, "ground_state": {"method": "r²SCAN", "program": "our DFT code", "energy_above_hull_meV_per_atom": 41, "magnetic_order": "none"}, "notes_on_the_results": {"notes": ["Part of Zr 4d lies far down, among the s bands, which pull its lower mark down to −9.7 eV, and can pull its centre too, which comes out at −3.78 eV, so neither is given as a value.", "Within 1.5 eV of the Fermi level the density of states, per eV and atom and averaged over about 0.1 eV, is highest (1.02) at the upper end of that range. Within 1.5 eV of the Fermi level it is lowest (0.073) at the lower end of that range."]}, "run_times": {"this_property": ["Our DFT code, r²SCAN single point with density of states (5 atoms, 10×10×10 k-mesh, 19×19×19 k-mesh for the density of states): 16 s on 16 vCPUs (AMD EPYC)."]}}